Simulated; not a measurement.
{"material": "amorphous Si₁O₁.₄₅N₀.₃₆ on monolayer WSe₂", "family": "amorphous insulators on monolayer channels", "design": {"channel": "WSe2", "host": "Si", "guest": null, "share": 0.5, "nitrogen": 0.2}, "what": "one periodic stack of amorphous Si₁O₁.₄₅N₀.₃₆ and monolayer WSe₂, with two interfaces", "formula": "W12H8N18O77Se24Si50", "method": "A stack is periodic, with one perfect trigonal prismatic sheet of 12 formula units between the two faces of a film of the insulator. The film was melted and quenched alone by the learned potential PET-MAD, with every mass set to 25 u, and four hydrogens on each face, which extra anions balance (two H₂O in an oxide). Restraints kept it within 21 Å, the anions apart, and each hydrogen on an anion near its face. That potential, with D3's dispersion, laid the sheet on the film and set the stack's height. Then r²SCAN+rVV10 relaxed its atoms for up to about eight steps at Γ, and r²SCAN at one other k-point lined up the sheet and the film's middle by the potentials at their atoms. The insulator's edges are medians over 6 cells of the glass alone, which PET-MAD quenched and r²SCAN relaxed. They are from PBE0 with 1/ε∞ of exact exchange, in one snapshot of PET-MAD's zero-point and 300 K vibrations. The sheet is cut from the 2H crystal, as r²SCAN+rVV10 relaxes that. Its edges are the free sheet's in HSE06, each moved as spin–orbit coupling moves r²SCAN's. The code is our DFT code, but for the crystal, the spin–orbit shifts and the glass's ε∞, which are VASP's.", "check_against_measurements": {"summary": "This method failed its check, against 20 barriers for holes by photoemission on MoS₂ and WS₂ of one or more layers. A change of insulator was 1.31 eV off (root mean square), where 0.5 was allowed and predicting no change gives 1.28. The values were 1.0 eV off, and the worst, one each of TiO₂ and ZnO, 2.5 eV. Three changes of channel on silica were 0.95 eV off, against 0.57. Six conduction edges by internal photoemission were from 0.4 eV too low to 1.4 eV too high. These figures are from before hydrogen was tethered to the anions in the melt. The channel's gap, which the barrier for electrons subtracts, is unchecked, as are the density, the permittivity and the bonds.", "properties": {}}, "caveats": ["The barriers rest on the dipoles of the film's faces, which the potential and the assumed amount of hydrogen set, and the standard errors leave that out. The potential feels no long-range field, and nothing keeps a film unpolarised. So a stack's barriers are for the film's middle, between faces whose own can differ by 2 eV. An insulator that is grown on a sheet may meet it quite differently, and its screening of the sheet's gap isn't included.", "A stack has a gap if r²SCAN gives it over 0.3 eV at its one k-point. The others are averaged in, and the mean is unsound if they are the majority.", "By our own rule, a cell is partly crystallised if its cations' strongest Bragg peak is over half a perfect crystal's. Glassy ones have 0.15 to 0.4 of it, and some lie between.", "The hybrid's gaps of these glasses can miss those of real films by about 2 eV either way. Silica's is 9.9 eV against a measured 8.9 (Afanas'ev and Stesmans, 2000).", "The quick quench leaves defects in some films, such as molecules of water, or silicon with under four anions."], "against_photoemission": "This very pair wasn't compared. In the check's SiO₂ on multilayer WSe₂, the insulator's conduction edge over the channel's valence edge is 0.41 eV below one group's measured value. Nitrogen moves the valence edge, and this design may miss by another amount.", "this_stack": {"electron_barrier_ev": 1.79, "hole_barrier_ev": 3.856, "r2scan_gap_at_one_k_point_ev": 2.017}, "mean_of_all_stacks": {"electron_barrier_ev": 2.027, "hole_barrier_ev": 3.606, "percent_with_a_gap": 75.0}, "partly_crystallised": false, "strongest_bragg_peak_of_the_cations": 0.166, "closest_pair_across_without_hydrogen": {"atoms": "Se–O", "angstrom": 3.11}, "hydrogens_on_no_anion": 0, "oxygens_with_two_or_more_hydrogens": 0, "silicons_with_under_four_anions": 1, "quench_ps": 13.8, "structure_from_learned_potential": {"lattice_angstrom": [[11.424, 0.0, 0.0], [-5.712, 9.894, 0.0], [0.0, 0.0, 27.845]], "sites_fractional": [["W", 0.1709, 0.6623, 0.0537], ["Se", 0.8369, 0.328, 0.9934], ["Se", 0.8375, 0.3281, 0.1128], ["W", 0.3368, 0.9955, 0.0543], ["Se", 0.0041, 0.6623, 0.9943], ["Se", 0.0035, 0.6613, 0.1133], ["W", 0.1707, 0.1628, 0.0542], ["Se", 0.8381, 0.8297, 0.9941], ["Se", 0.8372, 0.8286, 0.1135], ["W", 0.3374, 0.4964, 0.0542], ["Se", 0.0043, 0.1619, 0.9942], ["Se", 0.004, 0.1632, 0.1137], ["W", 0.5038, 0.8289, 0.0542], ["Se", 0.1712, 0.4962, 0.9938], ["Se", 0.1702, 0.4956, 0.1136], ["W", 0.5027, 0.3288, 0.054], ["Se", 0.1703, 0.9954, 0.9948], ["Se", 0.17, 0.9958, 0.1139], ["W", 0.6705, 0.6636, 0.0535], ["Se", 0.3369, 0.3298, 0.9947], ["Se", 0.337, 0.3294, 0.1141], ["W", 0.8378, 0.9955, 0.0543], ["Se", 0.5035, 0.6627, 0.9941], ["Se", 0.5045, 0.6631, 0.1139], ["W", 0.6706, 0.162, 0.0537], ["Se", 0.3378, 0.8297, 0.9942], ["Se", 0.3368, 0.8287, 0.1138], ["W", 0.8375, 0.495, 0.0533], ["Se", 0.5032, 0.1625, 0.9947], ["Se", 0.5044, 0.1628, 0.1137], ["W", 0.0037, 0.8287, 0.054], ["Se", 0.6702, 0.4955, 0.994], ["Se", 0.6703, 0.4969, 0.1123], ["W", 0.0043, 0.3293, 0.0534], ["Se", 0.6719, 0.9949, 0.995], ["Se", 0.6706, 0.996, 0.1138], ["O", 0.527, 0.5586, 0.5057], ["O", 0.0943, 0.0199, 0.7231], ["O", 0.7028, 0.9965, 0.4896], ["Si", 0.6044, 0.174, 0.3224], ["O", 0.0241, 0.1642, 0.3674], ["O", 0.2913, 0.6393, 0.6399], ["O", 0.4621, 0.422, 0.4273], ["O", 0.7518, 0.3016, 0.553], ["O", 0.5579, 0.8078, 0.3275], ["O", 0.0144, 0.3666, 0.8042], ["Si", 0.8459, 0.3063, 0.803], ["Si", 0.4587, 0.9811, 0.4515], ["O", 0.3801, 0.5995, 0.394], ["N", 0.0125, 0.6707, 0.8702], ["Si", 0.0978, 0.769, 0.8237], ["O", 0.4083, 0.3283, 0.2718], ["N", 0.7815, 0.1444, 0.826], ["O", 0.8124, 0.1418, 0.2278], ["Si", 0.1976, 0.2526, 0.6014], ["O", 0.0269, 0.0999, 0.2348], ["N", 0.3539, 0.2639, 0.5922], ["Si", 0.5179, 0.0012, 0.7149], ["O", 0.5831, 0.1618, 0.7008], ["O", 0.2161, 0.6974, 0.417], ["O", 0.3108, 0.9508, 0.4346], ["O", 0.1922, 0.7519, 0.6923], ["Si", 0.9013, 0.3948, 0.3393], ["N", 0.8878, 0.9876, 0.7826], ["Si", 0.8681, 0.0426, 0.2448], ["O", 0.6545, 0.4267, 0.493], ["Si", 0.6906, 0.4509, 0.8054], ["O", 0.6188, 0.3694, 0.7556], ["O", 0.6423, 0.5715, 0.705], ["Si", 0.285, 0.8925, 0.542], ["O", 0.2692, 0.0272, 0.5321], ["N", 0.7902, 0.4019, 0.8271], ["Si", 0.4284, 0.4146, 0.8147], ["Si", 0.5107, 0.4206, 0.4822], ["N", 0.4466, 0.9408, 0.5099], ["O", 0.262, 0.8561, 0.8348], ["Si", 0.1746, 0.8, 0.4452], ["O", 0.0246, 0.4907, 0.4816], ["O", 0.6524, 0.0422, 0.5776], ["O", 0.5953, 0.0743, 0.8997], ["O", 0.4256, 0.9796, 0.7618], ["O", 0.5492, 0.4147, 0.8419], ["Si", 0.1776, 0.6646, 0.7397], ["Si", 0.978, 0.7924, 0.3676], ["Si", 0.2316, 0.2874, 0.7685], ["O", 0.7736, 0.9, 0.2178], ["O", 0.8955, 0.7822, 0.7346], ["O", 0.1295, 0.5103, 0.7245], ["Si", 0.709, 0.5956, 0.3269], ["Si", 0.5327, 0.3162, 0.2922], ["N", 0.1973, 0.3801, 0.2516], ["N", 0.1054, 0.2637, 0.7309], ["O", 0.3191, 0.7209, 0.7707], ["O", 0.1162, 0.3882, 0.4144], ["O", 0.7723, 0.4396, 0.2088], ["O", 0.4764, 0.8587, 0.4131], ["Si", 0.9092, 0.5061, 0.2382], ["O", 0.8921, 0.5624, 0.5394], ["Si", 0.2263, 0.533, 0.597], ["O", 0.4399, 0.5794, 0.2743], ["Si", 0.3808, 0.861, 0.8013], ["Si", 0.2905, 0.176, 0.5392], ["O", 0.0148, 0.6717, 0.2356], ["O", 0.7159, 0.7134, 0.2893], ["O", 0.8368, 0.6506, 0.362], ["N", 0.6782, 0.0265, 0.7239], ["Si", 0.9919, 0.921, 0.7651], ["O", 0.0727, 0.6743, 0.7767], ["N", 0.2881, 0.3819, 0.3457], ["N", 0.1548, 0.7611, 0.5049], ["O", 0.9242, 0.4402, 0.3945], ["O", 0.5401, 0.1848, 0.6066], ["O", 0.1924, 0.1452, 0.7978], ["Si", 0.2995, 0.7878, 0.6472], ["N", 0.4028, 0.3904, 0.7545], ["Si", 0.7396, 0.19, 0.7001], ["O", 0.0805, 0.7896, 0.3257], ["O", 0.5628, 0.7917, 0.5449], ["Si", 0.0465, 0.5952, 0.526], ["Si", 0.564, 0.6793, 0.3079], ["O", 0.885, 0.0277, 0.6897], ["Si", 0.7418, 0.0899, 0.4424], ["N", 0.2693, 0.3629, 0.8305], ["Si", 0.5082, 0.3077, 0.6138], ["O", 0.0384, 0.3759, 0.3239], ["Si", 0.8711, 0.0585, 0.8344], ["Si", 0.1246, 0.3244, 0.3631], ["Si", 0.5409, 0.4146, 0.7185], ["O", 0.7659, 0.2511, 0.3334], ["O", 0.346, 0.5515, 0.5613], ["O", 0.6767, 0.7924, 0.7381], ["O", 0.7485, 0.9517, 0.871], ["O", 0.8735, 0.2345, 0.45], ["Si", 0.5888, 0.942, 0.5329], ["O", 0.8375, 0.0142, 0.303], ["Si", 0.3318, 0.4152, 0.2835], ["O", 0.525, 0.2482, 0.3463], ["O", 0.1494, 0.182, 0.5473], ["Si", 0.3534, 0.6946, 0.4269], ["O", 0.4935, 0.3353, 0.6696], ["O", 0.6678, 0.464, 0.2948], ["Si", 0.7353, 0.6885, 0.7433], ["O", 0.0549, 0.8823, 0.81], ["O", 0.639, 0.4367, 0.5865], ["Si", 0.174, 0.1947, 0.8515], ["O", 0.1715, 0.3769, 0.6131], ["N", 0.5678, 0.5785, 0.3531], ["O", 0.2407, 0.1568, 0.8955], ["Si", 0.7741, 0.9568, 0.734], ["N", 0.7496, 0.0032, 0.3913], ["O", 0.939, 0.9104, 0.3651], ["O", 0.7804, 0.2245, 0.6429], ["O", 0.1789, 0.619, 0.286], ["N", 0.8605, 0.3001, 0.7373], ["Si", 0.4579, 0.6438, 0.5239], ["Si", 0.889, 0.0206, 0.3567], ["Si", 0.5914, 0.9255, 0.3651], ["Si", 0.6494, 0.0154, 0.8573], ["O", 0.5739, 0.2096, 0.2677], ["Si", 0.0653, 0.6687, 0.2912], ["O", 0.444, 0.8923, 0.6733], ["Si", 0.6824, 0.1888, 0.5961], ["Si", 0.0477, 0.1147, 0.6953], ["O", 0.048, 0.7973, 0.4184], ["O", 0.721, 0.608, 0.7939], ["O", 0.1161, 0.1467, 0.6436], ["O", 0.6042, 0.1052, 0.4338], ["Si", 0.1178, 0.4589, 0.2666], ["N", 0.9175, 0.5143, 0.3011], ["Si", 0.7369, 0.4354, 0.5431], ["O", 0.1097, 0.5488, 0.5688], ["O", 0.3756, 0.6683, 0.4809], ["O", 0.3898, 0.2732, 0.4975], ["N", 0.2799, 0.8453, 0.5963], ["O", 0.5445, 0.0194, 0.3375], ["Si", 0.4235, 0.4858, 0.3833], ["O", 0.5144, 0.8942, 0.8318], ["Si", 0.0299, 0.362, 0.7454], ["Si", 0.9852, 0.3899, 0.4378], ["O", 0.017, 0.1393, 0.8627], ["O", 0.9944, 0.4265, 0.2284], ["H", 0.8764, 0.2354, 0.2211], ["H", 0.7517, 0.4867, 0.1841], ["H", 0.09, 0.1978, 0.238], ["H", 0.7687, 0.8225, 0.2337], ["H", 0.9388, 0.5737, 0.8633], ["H", 0.5084, 0.0104, 0.9128], ["H", 0.9973, 0.7072, 0.9011], ["H", 0.3234, 0.1562, 0.8899]]}, "structure_after_r2scan": {"lattice_angstrom": [[11.424, 0.0, 0.0], [-5.712, 9.894, 0.0], [0.0, 0.0, 27.845]], "sites_fractional": [["W", 0.1545, 0.6332, 0.0545], ["Se", 0.8203, 0.2989, 0.9939], ["Se", 0.8207, 0.2987, 0.114], ["W", 0.3199, 0.9663, 0.0551], ["Se", 0.9874, 0.6327, 0.9947], ["Se", 0.9872, 0.6323, 0.1141], ["W", 0.1539, 0.1334, 0.0549], ["Se", 0.8216, 0.8009, 0.9941], ["Se", 0.8209, 0.7998, 0.1145], ["W", 0.3212, 0.4674, 0.0549], ["Se", 0.9876, 0.1329, 0.9944], ["Se", 0.987, 0.1337, 0.1146], ["W", 0.4873, 0.8002, 0.0548], ["Se", 0.1547, 0.4668, 0.9944], ["Se", 0.154, 0.4664, 0.1145], ["W", 0.4858, 0.2993, 0.0548], ["Se", 0.1537, 0.9664, 0.9949], ["Se", 0.153, 0.9663, 0.115], ["W", 0.6544, 0.6354, 0.0541], ["Se", 0.3205, 0.301, 0.9952], ["Se", 0.32, 0.3001, 0.1151], ["W", 0.8211, 0.9665, 0.0547], ["Se", 0.4869, 0.634, 0.9944], ["Se", 0.4881, 0.6342, 0.1148], ["W", 0.6537, 0.1328, 0.0543], ["Se", 0.3211, 0.8009, 0.9947], ["Se", 0.3203, 0.7995, 0.1149], ["W", 0.8208, 0.4656, 0.0541], ["Se", 0.4856, 0.1331, 0.9952], ["Se", 0.4875, 0.1333, 0.1148], ["W", 0.987, 0.7996, 0.0546], ["Se", 0.6533, 0.4664, 0.9945], ["Se", 0.6533, 0.4682, 0.113], ["W", 0.9875, 0.2998, 0.0542], ["Se", 0.6546, 0.9658, 0.995], ["Se", 0.6543, 0.9671, 0.1147], ["O", 0.5316, 0.564, 0.5067], ["O", 0.099, 0.0266, 0.7219], ["O", 0.708, 0.0066, 0.4902], ["Si", 0.6085, 0.1804, 0.3223], ["O", 0.0293, 0.1723, 0.3674], ["O", 0.2947, 0.6455, 0.6394], ["O", 0.465, 0.43, 0.4277], ["O", 0.7543, 0.3065, 0.5525], ["O", 0.5647, 0.815, 0.3279], ["O", 0.0185, 0.3729, 0.8038], ["Si", 0.8499, 0.3125, 0.8032], ["Si", 0.4633, 0.9878, 0.4516], ["O", 0.386, 0.6086, 0.3926], ["N", 0.0117, 0.6789, 0.8697], ["Si", 0.1003, 0.7754, 0.8232], ["O", 0.4137, 0.3365, 0.2721], ["N", 0.7858, 0.1505, 0.826], ["O", 0.8144, 0.1551, 0.2376], ["Si", 0.2007, 0.2585, 0.6011], ["O", 0.0328, 0.1179, 0.2372], ["N", 0.3578, 0.271, 0.592], ["Si", 0.5213, 0.0069, 0.7147], ["O", 0.5855, 0.1671, 0.7003], ["O", 0.2217, 0.7046, 0.4169], ["O", 0.3157, 0.9575, 0.4345], ["O", 0.1956, 0.7578, 0.6922], ["Si", 0.9056, 0.4023, 0.3381], ["N", 0.893, 0.9957, 0.782], ["Si", 0.8738, 0.054, 0.247], ["O", 0.6584, 0.4321, 0.4926], ["Si", 0.6945, 0.4574, 0.8054], ["O", 0.623, 0.3763, 0.7555], ["O", 0.6486, 0.5789, 0.705], ["Si", 0.2893, 0.899, 0.5423], ["O", 0.2733, 0.0334, 0.5316], ["N", 0.7957, 0.4096, 0.8267], ["Si", 0.4319, 0.4206, 0.8151], ["Si", 0.5146, 0.4268, 0.4823], ["N", 0.4504, 0.9464, 0.5099], ["O", 0.2645, 0.86, 0.8344], ["Si", 0.1798, 0.8064, 0.4453], ["O", 0.0289, 0.4996, 0.4808], ["O", 0.6539, 0.0473, 0.5783], ["O", 0.5998, 0.0797, 0.8996], ["O", 0.4279, 0.9848, 0.7613], ["O", 0.5544, 0.4221, 0.8416], ["Si", 0.1808, 0.6703, 0.7396], ["Si", 0.9824, 0.7985, 0.3682], ["Si", 0.2352, 0.2936, 0.7684], ["O", 0.7853, 0.9148, 0.2173], ["O", 0.9, 0.7908, 0.734], ["O", 0.132, 0.5164, 0.724], ["Si", 0.714, 0.601, 0.3272], ["Si", 0.5365, 0.3221, 0.2926], ["N", 0.2045, 0.3907, 0.2512], ["N", 0.1087, 0.27, 0.7303], ["O", 0.3226, 0.7262, 0.7703], ["O", 0.1208, 0.3971, 0.4137], ["O", 0.7777, 0.4445, 0.2094], ["O", 0.4821, 0.8662, 0.413], ["Si", 0.9176, 0.5158, 0.2365], ["O", 0.8952, 0.568, 0.5393], ["Si", 0.2292, 0.5392, 0.5966], ["O", 0.4462, 0.5882, 0.2746], ["Si", 0.3836, 0.8664, 0.801], ["Si", 0.2949, 0.1822, 0.5393], ["O", 0.021, 0.6826, 0.2356], ["O", 0.7219, 0.7191, 0.2895], ["O", 0.8417, 0.6565, 0.3624], ["N", 0.6815, 0.0326, 0.7235], ["Si", 0.9974, 0.9295, 0.7646], ["O", 0.0759, 0.6798, 0.7765], ["N", 0.2924, 0.3895, 0.3455], ["N", 0.1595, 0.7673, 0.5051], ["O", 0.9304, 0.4497, 0.3934], ["O", 0.5428, 0.1913, 0.6063], ["O", 0.1928, 0.1498, 0.7971], ["Si", 0.3031, 0.7941, 0.6474], ["N", 0.407, 0.3981, 0.7546], ["Si", 0.7425, 0.1962, 0.7], ["O", 0.0847, 0.796, 0.3263], ["O", 0.5676, 0.7984, 0.5445], ["Si", 0.0499, 0.6021, 0.5258], ["Si", 0.5709, 0.6868, 0.308], ["O", 0.888, 0.0335, 0.6894], ["Si", 0.7464, 0.0989, 0.4428], ["N", 0.2729, 0.3682, 0.8308], ["Si", 0.512, 0.3147, 0.6141], ["O", 0.0423, 0.3823, 0.3229], ["Si", 0.8749, 0.0642, 0.8342], ["Si", 0.129, 0.3326, 0.3623], ["Si", 0.545, 0.4225, 0.7188], ["O", 0.7696, 0.2583, 0.3341], ["O", 0.3485, 0.5588, 0.5606], ["O", 0.6804, 0.7988, 0.7389], ["O", 0.7512, 0.9556, 0.87], ["O", 0.8779, 0.2441, 0.4496], ["Si", 0.5928, 0.9487, 0.5331], ["O", 0.8402, 0.0163, 0.3044], ["Si", 0.3377, 0.424, 0.2833], ["O", 0.528, 0.2532, 0.3465], ["O", 0.1539, 0.188, 0.5468], ["Si", 0.3591, 0.7019, 0.4263], ["O", 0.4981, 0.3434, 0.6696], ["O", 0.6728, 0.4685, 0.2959], ["Si", 0.7403, 0.6959, 0.7435], ["O", 0.0601, 0.89, 0.8091], ["O", 0.6427, 0.4425, 0.5862], ["Si", 0.1771, 0.1998, 0.8514], ["O", 0.1747, 0.383, 0.6123], ["N", 0.5728, 0.5848, 0.3532], ["O", 0.2385, 0.1541, 0.8946], ["Si", 0.7778, 0.9631, 0.7339], ["N", 0.7553, 0.0112, 0.3922], ["O", 0.9445, 0.9175, 0.3667], ["O", 0.7836, 0.2323, 0.6428], ["O", 0.185, 0.6285, 0.2868], ["N", 0.8636, 0.306, 0.7372], ["Si", 0.4623, 0.6502, 0.5237], ["Si", 0.8946, 0.0277, 0.3578], ["Si", 0.5982, 0.9332, 0.3652], ["Si", 0.6534, 0.0211, 0.857], ["O", 0.576, 0.2146, 0.2679], ["Si", 0.0699, 0.6764, 0.291], ["O", 0.4479, 0.8978, 0.6731], ["Si", 0.6851, 0.195, 0.5961], ["Si", 0.0508, 0.1211, 0.6949], ["O", 0.052, 0.8019, 0.4189], ["O", 0.728, 0.6153, 0.7938], ["O", 0.1178, 0.1527, 0.6428], ["O", 0.608, 0.1126, 0.4338], ["Si", 0.1247, 0.4699, 0.2654], ["N", 0.9228, 0.5211, 0.2996], ["Si", 0.7401, 0.4409, 0.5429], ["O", 0.1117, 0.554, 0.5687], ["O", 0.3821, 0.6741, 0.4799], ["O", 0.3945, 0.2785, 0.4974], ["N", 0.2829, 0.8525, 0.5967], ["O", 0.5504, 0.026, 0.3376], ["Si", 0.4279, 0.4931, 0.3831], ["O", 0.5179, 0.9003, 0.8311], ["Si", 0.033, 0.3679, 0.7451], ["Si", 0.9901, 0.3992, 0.4369], ["O", 0.0198, 0.1436, 0.8626], ["O", 0.0062, 0.4412, 0.2263], ["H", 0.8423, 0.2122, 0.2097], ["H", 0.7482, 0.4781, 0.1827], ["H", 0.0949, 0.2168, 0.2397], ["H", 0.785, 0.8363, 0.2302], ["H", 0.9419, 0.5804, 0.8627], ["H", 0.5083, 0.0204, 0.9098], ["H", 0.9849, 0.7163, 0.8977], ["H", 0.3318, 0.1772, 0.8944]]}, "definitions": "The barrier for holes is the channel's valence edge less the insulator's, and that for electrons is the insulator's conduction edge less the channel's. By our own rule, the glass's valence edge passes over one filled level for every 20 anions, which in oxides usually puts it 0.2 to 0.7 eV under the highest, and with nitrogen can put it further. Its conduction edge passes over up to as many empty levels that are spread over fewer than ten atoms.", "run_times": ["r²SCAN and HSE06 on the channel in our DFT code, 2 runs (3 to 12 atoms): 24 to 45 s each on 16 vCPUs (AMD EPYC, Intel Xeon).", "melt, quench and vibrations of the glass with PET-MAD, 6 runs (121 atoms): 1,526 to 1,768 s each on 4 vCPUs (Intel Xeon).", "r²SCAN relaxation of the glass in our DFT code, 6 runs (121 atoms): 119 to 493 s each on 16 vCPUs (AMD EPYC, Intel Xeon).", "levels of the glass in our DFT code, once with HSE06 and twice with dielectric-dependent PBE0, 6 runs (121 atoms): 172 to 542 s each on 16 vCPUs (AMD EPYC, Intel Xeon).", "melt and quench of the film with PET-MAD, 16 runs (153 atoms): 1,335 to 2,993 s each on 4 vCPUs (AMD EPYC, Intel Xeon).", "relaxation of the sheet on the film with PET-MAD and D3, 16 runs (189 atoms): 629 to 1,672 s each on 4 vCPUs (AMD EPYC).", "r²SCAN+rVV10 relaxation of the stack in our DFT code, 16 runs (189 atoms): 89 to 217 s each on 16 vCPUs (AMD EPYC, Intel Xeon)."]}